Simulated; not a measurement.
{"formula": "Ag2SnF6", "space_group": "P4_2/mnm", "property": "phonon spectrum", "method": {"name": "harmonic phonons by finite displacements in r²SCAN", "program": "Our DFT code for the forces and phonopy 4.13 for the interpolation, with our own scripts for the force constants and sums", "known_error": "In our tests of r²SCAN, 11 of 136 crystals with a measured structure had an imaginary mode, and in 7 crystals whose lowest mode was at 20i to 73i cm⁻¹, VASP's lay within 9 cm⁻¹ of it."}, "notes": ["The force constants are from frozen waves at 6 distinct wavevectors, on a superlattice that is at least 10 Å across.", "The LO–TO splitting is from Born charges and ε∞ found by perturbation theory in our DFT code with r²SCAN.", "The optical frequencies at Γ are without the shift of the longitudinal modes.", "The zone's boundary is listed only where a wave doubles the cell.", "The dispersion's lines are in the reciprocal axes of the conventional cell, and run from Γ up to the wave that doubles the primitive cell. A point with * is interpolated, which is least sure for the lowest branches, and can make a real mode imaginary. At ζ = 0 the longitudinal modes have their shift for that direction.", "A negative frequency is an imaginary one.", "The values leave out spin–orbit coupling.", "The remaining notes are on the crystal's structure and ground state.", "r²SCAN puts Cu's and Ag's filled d levels too high, so such a compound's gap is typically 1 to 2 eV too narrow, and can close."], "caution": "Some of these results are doubtful; see the notes after them.", "structure": {"cell": {"a": 5.289, "c": 10.532}, "sites": [["Ag", "4e", 0, 0, 0.3382], ["Sn", "2a", 0, 0, 0], ["F", "4f", 0.2639, 0.2639, 0], ["F", "8j", 0.3186, 0.3186, 0.3628]], "relaxed_in": "r²SCAN", "starting_structure": "a calculated one from the Alexandria database"}, "values": {"has_imaginary_modes": true, "most_imaginary_frequency_cm-1": -32, "most_imaginary_at": "Γ", "highest_frequency_cm-1": 575, "optical_frequencies_at_gamma_cm-1": [-32, -25, 20, 20, 28, 28, 63, 68, 68, 82, 82, 97, 108, 108, 109, 110, 110, 112, 128, 135, 141, 160, 160, 176, 176, 215, 215, 218, 221, 222, 223, 223, 234, 235, 235, 263, 266, 285, 300, 445, 447, 452, 452, 520, 520, 527, 532, 532, 558, 558, 567], "highest_longitudinal_frequency_at_gamma_cm-1": 575, "frequencies_at_zone_boundary_cm-1": {"Z": [-29, -29, 10, 10, 13, 13, 31, 31, 60, 60, 64, 64, 82, 82, 90, 90, 106, 106, 112, 112, 138, 138, 139, 139, 159, 159, 176, 176, 217, 217, 220, 220, 220, 220, 229, 229, 236, 236, 273, 273, 307, 307, 446, 446, 452, 452, 520, 520, 532, 532, 558, 558, 567, 567], "M": [-12, -12, 20, 20, 40, 40, 43, 43, 43, 43, 68, 68, 85, 85, 99, 99, 104, 104, 108, 108, 120, 120, 129, 129, 159, 159, 176, 176, 197, 197, 199, 199, 238, 238, 246, 246, 249, 249, 271, 271, 278, 278, 454, 454, 495, 495, 523, 523, 534, 534, 536, 536, 551, 551], "A": [6, 6, 26, 26, 29, 29, 43, 43, 58, 58, 68, 68, 82, 82, 94, 94, 96, 96, 109, 109, 126, 126, 129, 129, 160, 160, 176, 176, 197, 197, 199, 199, 240, 240, 244, 244, 249, 249, 271, 271, 277, 277, 454, 454, 494, 494, 523, 523, 533, 533, 537, 537, 551, 551], "R": [11, 11, 25, 25, 45, 45, 56, 56, 66, 66, 73, 73, 76, 76, 98, 98, 98, 98, 111, 111, 128, 128, 134, 134, 145, 145, 159, 159, 207, 207, 211, 211, 220, 220, 248, 248, 249, 249, 275, 275, 283, 283, 451, 451, 459, 459, 514, 514, 536, 536, 555, 555, 570, 570], "X": [24, 24, 25, 25, 37, 37, 47, 47, 72, 72, 76, 76, 76, 76, 95, 95, 98, 98, 118, 118, 122, 122, 133, 133, 144, 144, 160, 160, 211, 211, 212, 212, 218, 218, 246, 246, 248, 248, 278, 278, 280, 280, 453, 453, 456, 456, 515, 515, 539, 539, 555, 555, 568, 568]}, "dispersion_cm-1": {"(ζ, 0, 0)": {"ζ = 0": [-32, -25, 0, 0, 0, 20, 20, 28, 29, 63, 69, 69, 82, 95, 97, 108, 108, 109, 110, 112, 119, 128, 135, 141, 160, 160, 176, 176, 215, 218, 221, 221, 222, 223, 234, 235, 235, 251, 263, 266, 285, 300, 445, 447, 452, 452, 520, 527, 528, 532, 558, 558, 567, 575], "ζ = 1/4*": [-16, -7, 13, 27, 30, 30, 31, 47, 52, 56, 71, 74, 80, 82, 99, 102, 106, 107, 113, 115, 119, 128, 133, 138, 148, 153, 169, 169, 211, 214, 215, 216, 220, 223, 238, 242, 243, 250, 270, 271, 282, 293, 448, 449, 452, 456, 518, 523, 530, 547, 555, 556, 557, 575], "ζ = 1/2": [24, 24, 25, 25, 37, 37, 47, 47, 72, 72, 76, 76, 76, 76, 95, 95, 98, 98, 118, 118, 122, 122, 133, 133, 144, 144, 160, 160, 211, 211, 212, 212, 218, 218, 246, 246, 248, 248, 278, 278, 280, 280, 453, 453, 456, 456, 515, 515, 539, 539, 555, 555, 568, 568]}, "(ζ, ζ, 0)": {"ζ = 0": [-32, -25, 0, 0, 0, 20, 20, 28, 29, 63, 69, 69, 82, 95, 97, 108, 108, 109, 110, 112, 119, 128, 135, 141, 160, 160, 176, 176, 215, 218, 221, 221, 222, 223, 234, 235, 235, 251, 263, 266, 285, 300, 445, 447, 452, 452, 520, 527, 528, 532, 558, 558, 567, 575], "ζ = 1/4*": [-9, 11, 16, 22, 26, 35, 40, 46, 55, 69, 75, 76, 78, 83, 93, 101, 101, 106, 110, 117, 119, 125, 132, 135, 140, 160, 160, 176, 199, 204, 206, 220, 228, 234, 241, 241, 247, 248, 271, 271, 284, 286, 453, 455, 456, 464, 521, 533, 533, 537, 548, 554, 556, 565], "ζ = 1/2": [-12, -12, 20, 20, 40, 40, 43, 43, 43, 43, 68, 68, 85, 85, 99, 99, 104, 104, 108, 108, 120, 120, 129, 129, 159, 159, 176, 176, 197, 197, 199, 199, 238, 238, 246, 246, 249, 249, 271, 271, 278, 278, 454, 454, 495, 495, 523, 523, 534, 534, 536, 536, 551, 551]}, "(0, 0, ζ)": {"ζ = 0": [-32, -25, 0, 0, 0, 20, 20, 28, 28, 63, 69, 69, 82, 82, 97, 108, 108, 109, 110, 110, 112, 135, 141, 147, 160, 160, 176, 176, 215, 215, 218, 221, 222, 223, 223, 235, 235, 239, 263, 285, 300, 311, 445, 447, 452, 452, 520, 520, 532, 532, 558, 558, 567, 567], "ζ = 1/4*": [-31, -27, 6, 6, 17, 17, 30, 30, 31, 66, 66, 68, 86, 86, 88, 92, 107, 107, 111, 111, 128, 136, 140, 145, 159, 159, 176, 176, 216, 216, 219, 221, 222, 222, 224, 236, 236, 236, 266, 281, 303, 310, 446, 447, 452, 452, 520, 520, 532, 532, 558, 558, 567, 567], "ζ = 1/2": [-29, -29, 10, 10, 13, 13, 31, 31, 60, 60, 64, 64, 82, 82, 90, 90, 106, 106, 112, 112, 138, 138, 139, 139, 159, 159, 176, 176, 217, 217, 220, 220, 220, 220, 229, 229, 236, 236, 273, 273, 307, 307, 446, 446, 452, 452, 520, 520, 532, 532, 558, 558, 567, 567]}}, "density_of_states": {"bin_width_cm-1": 40, "percent_of_modes": [11, 12, 13, 11, 4, 11, 11, 3, 0, 0, 0, 7, 2, 11, 2], "percent_imaginary": 1.1}, "mean_frequency_cm-1": null, "zero_point_energy_meV_per_atom": null, "vibrational_entropy_J_per_K_mol_atoms": null, "isochoric_heat_capacity_J_per_K_mol_atoms": null}, "ground_state": {"method": "r²SCAN", "program": "our DFT code", "energy_above_hull_meV_per_atom": 9, "magnetic_order": "none"}, "notes_on_the_results": {"notes": ["There are imaginary modes at 3 of the 6 wavevectors that were calculated. The lowest calculated mode is 32i cm⁻¹ at Γ. It has 100% of its kinetic energy on F, and moves the atoms mostly perpendicular to c. F moves furthest. So the crystal would distort at 0 K, unless zero-point motion prevents it. Heat can make such a structure stable, which harmonic phonons can't show.", "The sums over the modes don't count as values, since they need every mode to be real. With every imaginary mode, which is 1.1% of all, taken as a real one of the same size, the sums over the zone give a mean frequency of 222 cm⁻¹, a zero-point energy of 41.3 meV per atom, and at 298 K an entropy of 34.8 and a heat capacity of 21.9 J/(K·mol of atoms). The lowest gap in the spectrum runs from 177 to 197 cm⁻¹.", "The remaining notes are on the crystal's structure and ground state.", "The crystal lies 9 meV per atom above another structure of this formula, one from our own calculations in space group C2/m."]}, "run_times": {"this_property": ["Our DFT code, r²SCAN single point (18 atoms, 128 k-points): 22 s on 4 vCPUs (AMD EPYC).", "Our DFT code, r²SCAN single point, 41 runs: from 13 s (18 atoms, 128 k-points) to 54 s (36 atoms, 64 k-points) on 16 vCPUs (AMD EPYC), summing to 25 min.", "Our DFT code, r²SCAN DFPT permittivity and Born charges with their ground state (18 atoms, 75 k-points, further k-points of its own for the field's response): 24 s on 16 vCPUs (AMD EPYC).", "phonopy, phonon spectrum and thermal properties from given force constants (18 atoms): 5 s on 4 vCPUs (Intel Xeon).", "phonopy, phonon density of states from given force constants (18 atoms): 2 s on 4 vCPUs (Intel Xeon).", "phonopy, phonon dispersion from given force constants (18 atoms): 2 s on 4 vCPUs (Intel Xeon).", "Together these used 6.8 vCPU-hours."]}}